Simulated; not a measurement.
{"series": "A free film of Hf0.5Zr0.5O2 with faces that come from the fluorite cube's {111}, 5 layers of cations thick, at its crystal's own lattice, with 4 × (H2O taken up) on each face of the cell", "what_changes": "the phase and its face", "about": "These values are gathered from the members' own records, and the series may have further members that aren't given here. A pair of members is compared in the methods that have both. The methods disagree on it if two put it in opposite orders, each by more than any stated margin, and it's otherwise too close to tell if one is within that margin. Signs are counted likewise. A percentage is null where the mean size is within the margin. Agreement between methods doesn't show that they're right.", "quantities": [{"quantity": "the mean surface energy of its two faces, against free H2O at 0 K, in J/m²", "methods_and_checks": ["Single points, in VASP unless another code is named, on r²SCAN+rVV10 structures that the learned potential PET-MAD searched, at 0 K with static nuclei. One-shot HSE06 is HSE06's energy and levels on r²SCAN+rVV10's orbitals, without self-consistency. r²SCAN+rVV10's adsorption energies of water, with no vibrations, against 10 heats measured on oxides' powders: 39% off on average (our mark is 25%), and 10 are too large in size; the changes between them are 59% off (mark 50%), and 26 of 33 go the right way. This missed our marks. r²SCAN+rVV10's adsorption energies of water and ammonia, with no vibrations, against 6 from thermal desorption off single faces of TiO2 and MgO: 24% off on average (our mark is 25%), and 5 are too large in size; the changes between them are 40% off (mark 50%), and 6 of 6 go the right way. This met our marks. r²SCAN+rVV10's surface energies with water, against 7 measured on powders: 62% off on average (our mark is 25%), and 0 are too large in size; the changes between them are 92% off (mark 50%), and 13 of 17 go the right way. This missed our marks. A search with twice the effort, from another seed, found a lower form, by over 0.02 J/m², in 3 of 34 films with an ending or moved ions that keep their phase. The largest gain was 0.09 J/m², or 8% of their mean surface energy. The records give the forms so found, but a film with no such start may have missed as much."], "members": [{"member": "monoclinic (P2₁/c), (-111)", "note": "Some of its molecules are on no cation, and its levels depend on how those are turned, so they aren't compared.", "r²SCAN+rVV10": -0.398, "r²SCAN": -0.424, "PBEsol": -0.513, "LDA": -0.832, "one-shot HSE06": -0.299}, {"member": "monoclinic (P2₁/c), (111)", "r²SCAN+rVV10": -0.161, "r²SCAN": -0.193, "PBEsol": -0.235, "LDA": -0.524, "one-shot HSE06": -0.068}, {"member": "non-polar orthorhombic (Pbcn), (111)", "note": "A film that we count as having left this phase is 0.14 J/m² lower in r²SCAN+rVV10. Any faces with which it leaves its phase are passed over, so its faces needn't be those that it has at other thicknesses. The bare film that its change counts from is only metastable, 0.29 J/m² over one that has left the phase, in r²SCAN+rVV10. Some of its molecules are on no cation, and its levels depend on how those are turned, so they aren't compared.", "r²SCAN+rVV10": -0.3, "r²SCAN": -0.33, "PBEsol": -0.404, "LDA": -0.691, "one-shot HSE06": -0.233}, {"member": "polar orthorhombic (Pca2₁), (111)", "note": "Its faces have over 11 μC/cm² of uncancelled charge. Some of its molecules are on no cation, and its levels depend on how those are turned, so they aren't compared."}, {"member": "tetragonal (P4₂/nmc), (101)", "note": "A film that we count as having left this phase is 0.07 J/m² lower in r²SCAN+rVV10. The bare film that its change counts from is only metastable, 0.03 J/m² over one that has left the phase, in r²SCAN+rVV10.", "r²SCAN+rVV10": -0.289, "r²SCAN": -0.322, "PBEsol": -0.34, "LDA": -0.66, "one-shot HSE06": -0.177}], "agreement": {"margin": 0.02, "all methods": {"on_each_member's_sign": {"agree": 4, "disagree": 0}, "on_each_pair's_order": {"agree": 5, "disagree": 0, "too_close_to_tell": 1}}, "r²SCAN against r²SCAN+rVV10": {"on_each_member's_sign": {"agree": 4, "disagree": 0}, "on_each_pair's_order": {"agree": 5, "disagree": 0, "too_close_to_tell": 1}, "mean_difference": -0.0303, "mean_absolute_difference_as_percent_of_the_mean_size": 10.5, "mean_absolute_difference_in_changes_between_members_as_percent_of_their_mean_size": 3.2}, "PBEsol against r²SCAN+rVV10": {"on_each_member's_sign": {"agree": 4, "disagree": 0}, "on_each_pair's_order": {"agree": 5, "disagree": 0, "too_close_to_tell": 1}, "mean_difference": -0.086, "mean_absolute_difference_as_percent_of_the_mean_size": 30.0, "mean_absolute_difference_in_changes_between_members_as_percent_of_their_mean_size": 30.7}, "LDA against r²SCAN+rVV10": {"on_each_member's_sign": {"agree": 4, "disagree": 0}, "on_each_pair's_order": {"agree": 5, "disagree": 0, "too_close_to_tell": 1}, "mean_difference": -0.39, "mean_absolute_difference_as_percent_of_the_mean_size": 135.8, "mean_absolute_difference_in_changes_between_members_as_percent_of_their_mean_size": 32.3}, "one-shot HSE06 against r²SCAN+rVV10": {"on_each_member's_sign": {"agree": 4, "disagree": 0}, "on_each_pair's_order": {"agree": 5, "disagree": 0, "too_close_to_tell": 1}, "mean_difference": 0.0927, "mean_absolute_difference_as_percent_of_the_mean_size": 32.3, "mean_absolute_difference_in_changes_between_members_as_percent_of_their_mean_size": 19.5}}}, {"quantity": "the film's energy over the compound's usual crystal, against free H2O at 0 K, in meV per cation", "methods_and_checks": ["Single points, in VASP unless another code is named, on r²SCAN+rVV10 structures that the learned potential PET-MAD searched, at 0 K with static nuclei. One-shot HSE06 is HSE06's energy and levels on r²SCAN+rVV10's orbitals, without self-consistency. r²SCAN+rVV10's adsorption energies of water, with no vibrations, against 10 heats measured on oxides' powders: 39% off on average (our mark is 25%), and 10 are too large in size; the changes between them are 59% off (mark 50%), and 26 of 33 go the right way. This missed our marks. r²SCAN+rVV10's adsorption energies of water and ammonia, with no vibrations, against 6 from thermal desorption off single faces of TiO2 and MgO: 24% off on average (our mark is 25%), and 5 are too large in size; the changes between them are 40% off (mark 50%), and 6 of 6 go the right way. This met our marks. r²SCAN+rVV10's surface energies with water, against 7 measured on powders: 62% off on average (our mark is 25%), and 0 are too large in size; the changes between them are 92% off (mark 50%), and 13 of 17 go the right way. This missed our marks. A search with twice the effort, from another seed, found a lower form, by over 0.02 J/m², in 3 of 34 films with an ending or moved ions that keep their phase. The largest gain was 0.09 J/m², or 8% of their mean surface energy. The records give the forms so found, but a film with no such start may have missed as much."], "members": [{"member": "monoclinic (P2₁/c), (-111)", "note": "Some of its molecules are on no cation, and its levels depend on how those are turned, so they aren't compared.", "r²SCAN+rVV10": -109.1, "r²SCAN": -116.4, "PBEsol": -140.9, "LDA": -228.4, "one-shot HSE06": -82.1}, {"member": "monoclinic (P2₁/c), (111)", "r²SCAN+rVV10": -49.1, "r²SCAN": -58.9, "PBEsol": -71.9, "LDA": -160.3, "one-shot HSE06": -20.7}, {"member": "non-polar orthorhombic (Pbcn), (111)", "note": "A film that we count as having left this phase is 0.14 J/m² lower in r²SCAN+rVV10. Any faces with which it leaves its phase are passed over, so its faces needn't be those that it has at other thicknesses. The bare film that its change counts from is only metastable, 0.29 J/m² over one that has left the phase, in r²SCAN+rVV10. Some of its molecules are on no cation, and its levels depend on how those are turned, so they aren't compared.", "r²SCAN+rVV10": 41.4, "r²SCAN": 7.7, "PBEsol": 24.4, "LDA": -14.2, "one-shot HSE06": 11.8}, {"member": "polar orthorhombic (Pca2₁), (111)", "note": "Its faces have over 11 μC/cm² of uncancelled charge. Some of its molecules are on no cation, and its levels depend on how those are turned, so they aren't compared.", "r²SCAN+rVV10": -11.1, "r²SCAN": -7.5, "PBEsol": -23.8, "LDA": -125.4, "one-shot HSE06": 36.8}, {"member": "tetragonal (P4₂/nmc), (101)", "note": "A film that we count as having left this phase is 0.07 J/m² lower in r²SCAN+rVV10. The bare film that its change counts from is only metastable, 0.03 J/m² over one that has left the phase, in r²SCAN+rVV10.", "r²SCAN+rVV10": 13.6, "r²SCAN": 23.6, "PBEsol": 10.9, "LDA": -101.1, "one-shot HSE06": 76.0}], "agreement": {"margin": 3.0, "all methods": {"on_each_member's_sign": {"agree": 2, "disagree": 3}, "on_each_pair's_order": {"agree": 8, "disagree": 2}}, "r²SCAN against r²SCAN+rVV10": {"on_each_member's_sign": {"agree": 5, "disagree": 0}, "on_each_pair's_order": {"agree": 9, "disagree": 1}, "mean_difference": -7.44, "mean_absolute_difference_as_percent_of_the_mean_size": 28.7, "mean_absolute_difference_in_changes_between_members_as_percent_of_their_mean_size": 27.7}, "PBEsol against r²SCAN+rVV10": {"on_each_member's_sign": {"agree": 5, "disagree": 0}, "on_each_pair's_order": {"agree": 10, "disagree": 0}, "mean_difference": -17.4, "mean_absolute_difference_as_percent_of_the_mean_size": 38.8, "mean_absolute_difference_in_changes_between_members_as_percent_of_their_mean_size": 18.8}, "LDA against r²SCAN+rVV10": {"on_each_member's_sign": {"agree": 3, "disagree": 2}, "on_each_pair's_order": {"agree": 10, "disagree": 0}, "mean_difference": -103.0, "mean_absolute_difference_as_percent_of_the_mean_size": 229.6, "mean_absolute_difference_in_changes_between_members_as_percent_of_their_mean_size": 36.0}, "one-shot HSE06 against r²SCAN+rVV10": {"on_each_member's_sign": {"agree": 4, "disagree": 1}, "on_each_pair's_order": {"agree": 8, "disagree": 2}, "mean_difference": 27.2, "mean_absolute_difference_as_percent_of_the_mean_size": 87.1, "mean_absolute_difference_in_changes_between_members_as_percent_of_their_mean_size": 56.3}}}, {"quantity": "the film's gap, in eV", "methods_and_checks": ["Single points, in VASP unless another code is named, on r²SCAN+rVV10 structures that the learned potential PET-MAD searched, at 0 K with static nuclei. One-shot HSE06 is HSE06's energy and levels on r²SCAN+rVV10's orbitals, without self-consistency. The crystals' ionisation energies in HSE06, one-shot or self-consistent, against 9 from photoemission on oxides and GaN: 7% off on average (our mark is 10%), and 3 are too large in size; the changes between them are 71% off (mark 50%), and 24 of 27 go the right way. This missed our marks. A search with twice the effort, from another seed, found a lower form, by over 0.02 J/m², in 3 of 34 films with an ending or moved ions that keep their phase. The largest gain was 0.09 J/m², or 8% of their mean surface energy. The records give the forms so found, but a film with no such start may have missed as much. With hydrogen on the faces, the levels depend on which of several nearly tied arrangements is lowest. In 33 of our first 94 watered films with several forms, those within 0.1 eV of each other differed by over 0.5 eV in the vacuum's step, and by up to 1.9 eV, or 30% of an ionisation energy. One-shot gaps are wider than self-consistent ones by 10% in TiO2, 32% in CeO2, and within 5% of them in our other compounds that had both."], "members": [{"member": "monoclinic (P2₁/c), (-111)", "note": "Some of its molecules are on no cation, and its levels depend on how those are turned, so they aren't compared."}, {"member": "monoclinic (P2₁/c), (111)", "r²SCAN+rVV10": 4.41, "one-shot HSE06": 5.59}, {"member": "non-polar orthorhombic (Pbcn), (111)", "note": "A film that we count as having left this phase is 0.14 J/m² lower in r²SCAN+rVV10. Any faces with which it leaves its phase are passed over, so its faces needn't be those that it has at other thicknesses. The bare film that its change counts from is only metastable, 0.29 J/m² over one that has left the phase, in r²SCAN+rVV10. Some of its molecules are on no cation, and its levels depend on how those are turned, so they aren't compared."}, {"member": "polar orthorhombic (Pca2₁), (111)", "note": "Its faces have over 11 μC/cm² of uncancelled charge. Some of its molecules are on no cation, and its levels depend on how those are turned, so they aren't compared."}, {"member": "tetragonal (P4₂/nmc), (101)", "note": "A film that we count as having left this phase is 0.07 J/m² lower in r²SCAN+rVV10. The bare film that its change counts from is only metastable, 0.03 J/m² over one that has left the phase, in r²SCAN+rVV10.", "r²SCAN+rVV10": 4.8, "one-shot HSE06": 5.58}], "agreement": {"margin": 0.05, "one-shot HSE06 against r²SCAN+rVV10": {"on_each_member's_sign": {"agree": 2, "disagree": 0}, "on_each_pair's_order": {"agree": 0, "disagree": 0, "too_close_to_tell": 1}, "mean_difference": 0.98, "mean_absolute_difference_as_percent_of_the_mean_size": 21.3, "mean_absolute_difference_in_changes_between_members_as_percent_of_their_mean_size": 102.6}}}, {"quantity": "the crystal's ionisation energy through the film's faces, as their mean, in eV", "methods_and_checks": ["Single points, in VASP unless another code is named, on r²SCAN+rVV10 structures that the learned potential PET-MAD searched, at 0 K with static nuclei. One-shot HSE06 is HSE06's energy and levels on r²SCAN+rVV10's orbitals, without self-consistency. The crystals' ionisation energies in HSE06, one-shot or self-consistent, against 9 from photoemission on oxides and GaN: 7% off on average (our mark is 10%), and 3 are too large in size; the changes between them are 71% off (mark 50%), and 24 of 27 go the right way. This missed our marks. A search with twice the effort, from another seed, found a lower form, by over 0.02 J/m², in 3 of 34 films with an ending or moved ions that keep their phase. The largest gain was 0.09 J/m², or 8% of their mean surface energy. The records give the forms so found, but a film with no such start may have missed as much. With hydrogen on the faces, the levels depend on which of several nearly tied arrangements is lowest. In 33 of our first 94 watered films with several forms, those within 0.1 eV of each other differed by over 0.5 eV in the vacuum's step, and by up to 1.9 eV, or 30% of an ionisation energy. One-shot gaps are wider than self-consistent ones by 10% in TiO2, 32% in CeO2, and within 5% of them in our other compounds that had both."], "members": [{"member": "monoclinic (P2₁/c), (-111)", "note": "Some of its molecules are on no cation, and its levels depend on how those are turned, so they aren't compared."}, {"member": "monoclinic (P2₁/c), (111)", "r²SCAN+rVV10": 6.35, "one-shot HSE06": 7.08}, {"member": "non-polar orthorhombic (Pbcn), (111)", "note": "A film that we count as having left this phase is 0.14 J/m² lower in r²SCAN+rVV10. Any faces with which it leaves its phase are passed over, so its faces needn't be those that it has at other thicknesses. The bare film that its change counts from is only metastable, 0.29 J/m² over one that has left the phase, in r²SCAN+rVV10. Some of its molecules are on no cation, and its levels depend on how those are turned, so they aren't compared."}, {"member": "polar orthorhombic (Pca2₁), (111)", "note": "Its faces have over 11 μC/cm² of uncancelled charge. Some of its molecules are on no cation, and its levels depend on how those are turned, so they aren't compared."}, {"member": "tetragonal (P4₂/nmc), (101)", "note": "A film that we count as having left this phase is 0.07 J/m² lower in r²SCAN+rVV10. The bare film that its change counts from is only metastable, 0.03 J/m² over one that has left the phase, in r²SCAN+rVV10.", "r²SCAN+rVV10": 5.78, "one-shot HSE06": 6.49}], "agreement": {"margin": 0.05, "one-shot HSE06 against r²SCAN+rVV10": {"on_each_member's_sign": {"agree": 2, "disagree": 0}, "on_each_pair's_order": {"agree": 1, "disagree": 0}, "mean_difference": 0.72, "mean_absolute_difference_as_percent_of_the_mean_size": 11.9, "mean_absolute_difference_in_changes_between_members_as_percent_of_their_mean_size": 3.5}}}, {"quantity": "the energy of the change from the bare film, against free H2O at 0 K, in eV for each (H2O taken up)", "methods_and_checks": ["Single points, in VASP unless another code is named, on r²SCAN+rVV10 structures that the learned potential PET-MAD searched, at 0 K with static nuclei. One-shot HSE06 is HSE06's energy and levels on r²SCAN+rVV10's orbitals, without self-consistency. r²SCAN+rVV10's adsorption energies of water, with no vibrations, against 10 heats measured on oxides' powders: 39% off on average (our mark is 25%), and 10 are too large in size; the changes between them are 59% off (mark 50%), and 26 of 33 go the right way. This missed our marks. r²SCAN+rVV10's adsorption energies of water and ammonia, with no vibrations, against 6 from thermal desorption off single faces of TiO2 and MgO: 24% off on average (our mark is 25%), and 5 are too large in size; the changes between them are 40% off (mark 50%), and 6 of 6 go the right way. This met our marks. r²SCAN+rVV10's surface energies with water, against 7 measured on powders: 62% off on average (our mark is 25%), and 0 are too large in size; the changes between them are 92% off (mark 50%), and 13 of 17 go the right way. This missed our marks. A search with twice the effort, from another seed, found a lower form, by over 0.02 J/m², in 3 of 34 films with an ending or moved ions that keep their phase. The largest gain was 0.09 J/m², or 8% of their mean surface energy. The records give the forms so found, but a film with no such start may have missed as much."], "members": [{"member": "monoclinic (P2₁/c), (-111)", "note": "Some of its molecules are on no cation, and its levels depend on how those are turned, so they aren't compared.", "r²SCAN+rVV10": -1.253, "r²SCAN": -1.112, "PBEsol": -1.125, "LDA": -1.492, "one-shot HSE06": -0.948}, {"member": "monoclinic (P2₁/c), (111)", "r²SCAN+rVV10": -1.379, "r²SCAN": -1.225, "PBEsol": -1.204, "LDA": -1.607, "one-shot HSE06": -1.041}, {"member": "non-polar orthorhombic (Pbcn), (111)", "note": "A film that we count as having left this phase is 0.14 J/m² lower in r²SCAN+rVV10. Any faces with which it leaves its phase are passed over, so its faces needn't be those that it has at other thicknesses. The bare film that its change counts from is only metastable, 0.29 J/m² over one that has left the phase, in r²SCAN+rVV10. Some of its molecules are on no cation, and its levels depend on how those are turned, so they aren't compared.", "r²SCAN+rVV10": -1.444, "r²SCAN": -1.307, "PBEsol": -1.286, "LDA": -1.656, "one-shot HSE06": -1.148}, {"member": "polar orthorhombic (Pca2₁), (111)", "note": "Its faces have over 11 μC/cm² of uncancelled charge. Some of its molecules are on no cation, and its levels depend on how those are turned, so they aren't compared.", "r²SCAN+rVV10": -1.302, "r²SCAN": -1.157, "PBEsol": -1.154, "LDA": -1.548, "one-shot HSE06": -0.991}, {"member": "tetragonal (P4₂/nmc), (101)", "note": "A film that we count as having left this phase is 0.07 J/m² lower in r²SCAN+rVV10. The bare film that its change counts from is only metastable, 0.03 J/m² over one that has left the phase, in r²SCAN+rVV10.", "r²SCAN+rVV10": -1.264, "r²SCAN": -1.124, "PBEsol": -1.095, "LDA": -1.48, "one-shot HSE06": -0.955}], "agreement": {"margin": 0.03, "all methods": {"on_each_member's_sign": {"agree": 5, "disagree": 0}, "on_each_pair's_order": {"agree": 8, "disagree": 0, "too_close_to_tell": 2}}, "r²SCAN against r²SCAN+rVV10": {"on_each_member's_sign": {"agree": 5, "disagree": 0}, "on_each_pair's_order": {"agree": 9, "disagree": 0, "too_close_to_tell": 1}, "mean_difference": 0.143, "mean_absolute_difference_as_percent_of_the_mean_size": 10.8, "mean_absolute_difference_in_changes_between_members_as_percent_of_their_mean_size": 7.8}, "PBEsol against r²SCAN+rVV10": {"on_each_member's_sign": {"agree": 5, "disagree": 0}, "on_each_pair's_order": {"agree": 8, "disagree": 0, "too_close_to_tell": 2}, "mean_difference": 0.156, "mean_absolute_difference_as_percent_of_the_mean_size": 11.7, "mean_absolute_difference_in_changes_between_members_as_percent_of_their_mean_size": 23.1}, "LDA against r²SCAN+rVV10": {"on_each_member's_sign": {"agree": 5, "disagree": 0}, "on_each_pair's_order": {"agree": 9, "disagree": 0, "too_close_to_tell": 1}, "mean_difference": -0.228, "mean_absolute_difference_as_percent_of_the_mean_size": 17.2, "mean_absolute_difference_in_changes_between_members_as_percent_of_their_mean_size": 18.3}, "one-shot HSE06 against r²SCAN+rVV10": {"on_each_member's_sign": {"agree": 5, "disagree": 0}, "on_each_pair's_order": {"agree": 9, "disagree": 0, "too_close_to_tell": 1}, "mean_difference": 0.312, "mean_absolute_difference_as_percent_of_the_mean_size": 23.5, "mean_absolute_difference_in_changes_between_members_as_percent_of_their_mean_size": 18.1}}}, {"quantity": "the mean surface stress, in N/m", "methods_and_checks": ["Single points, in VASP unless another code is named, on r²SCAN+rVV10 structures that the learned potential PET-MAD searched, at 0 K with static nuclei. One-shot HSE06 is HSE06's energy and levels on r²SCAN+rVV10's orbitals, without self-consistency. It hasn't been checked against measurements. A search with twice the effort, from another seed, found a lower form, by over 0.02 J/m², in 3 of 34 films with an ending or moved ions that keep their phase. The largest gain was 0.09 J/m², or 8% of their mean surface energy. The records give the forms so found, but a film with no such start may have missed as much."], "members": [{"member": "monoclinic (P2₁/c), (-111)", "note": "Some of its molecules are on no cation, and its levels depend on how those are turned, so they aren't compared.", "r²SCAN+rVV10": 1.46}, {"member": "monoclinic (P2₁/c), (111)", "r²SCAN+rVV10": 0.31}, {"member": "non-polar orthorhombic (Pbcn), (111)", "note": "A film that we count as having left this phase is 0.14 J/m² lower in r²SCAN+rVV10. Any faces with which it leaves its phase are passed over, so its faces needn't be those that it has at other thicknesses. The bare film that its change counts from is only metastable, 0.29 J/m² over one that has left the phase, in r²SCAN+rVV10. Some of its molecules are on no cation, and its levels depend on how those are turned, so they aren't compared.", "r²SCAN+rVV10": 0.25}, {"member": "polar orthorhombic (Pca2₁), (111)", "note": "Its faces have over 11 μC/cm² of uncancelled charge. Some of its molecules are on no cation, and its levels depend on how those are turned, so they aren't compared."}, {"member": "tetragonal (P4₂/nmc), (101)", "note": "A film that we count as having left this phase is 0.07 J/m² lower in r²SCAN+rVV10. The bare film that its change counts from is only metastable, 0.03 J/m² over one that has left the phase, in r²SCAN+rVV10.", "r²SCAN+rVV10": -0.24}]}]}